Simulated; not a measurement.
{"formula": "Li2SrCu2Sb2", "space_group": "R-3m", "property": "relaxed structure and formation energy", "method": {"name": "r²SCAN", "program": "dft", "known_error": "On compounds other than oxides and halides in our tests, it missed measured formation enthalpies by 0.06 eV per atom and volumes by 1.6% on average. Its competing phases and elements may have used any of our builds. Put on one zero, their energies agreed within 0.13 meV per atom in nine of ten, but about one magnetic run in fifty ended in another state."}, "notes": ["The values with spin–orbit coupling rest on a further run, with no atom moved. All the others leave it out.", "The hull is built from a list of measured and predicted phases of these elements, in the same method. Most of those were relaxed by a learned potential and then loosely by DFT, which in a few left the potential's cell as it was.", "In our tests the cohesive energies of 22 transition metals missed by 0.4 eV per atom on average, and a compound carries its elements' errors in proportion.", "The states at the Fermi level are averaged over about 0.1 eV.", "The formation energy is relative to bcc Li, fcc Sr (ferromagnetic in r²SCAN, unlike the real metal; the moments lower that metal by about 8 meV per Sr atom), fcc Cu and rhombohedral Sb.", "Our list of phases has no other structure of this formula, so none was compared."], "structure": {"cell": {"a": 4.466, "c": 25.968}, "sites": [["Li", "6c", 0, 0, 0.1366], ["Sr", "3a", 0, 0, 0], ["Cu", "6c", 0, 0, 0.4247], ["Sb", "6c", 0, 0, 0.2471]], "relaxed_in": "r²SCAN", "before_relaxation": {"source": "a guess, made by putting other elements into a structure that a learned potential had relaxed, and scaling its cell", "space_group": "R-3m", "cell": {"a": 4.561, "c": 24.499}, "sites": [["Li", "6c", 0, 0, 0.1394], ["Sr", "3a", 0, 0, 0], ["Cu", "6c", 0, 0, 0.4384], ["Sb", "6c", 0, 0, 0.2511]]}}, "values": {"formation_energy_eV_per_atom": -0.642, "energy_above_hull_meV_per_atom": 7, "cohesive_energy_eV_per_atom": 3.19, "band_gap_eV": 0.0, "states_at_fermi_level_per_eV_per_atom": 0.11, "unenhanced_sommerfeld_coefficient_mJ_per_K2_per_mol_of_atoms": 0.26, "density_g_per_cm3": 5.24, "volume_Å3_per_atom": 21.36, "magnetic_order": "none", "formation_energy_with_spin_orbit_eV_per_atom": -0.641, "band_gap_with_spin_orbit_eV": 0.0, "states_at_fermi_level_with_spin_orbit_per_eV_per_atom": 0.11, "dimensions_of_bonding": 3, "is_polar": false, "nearest_neighbours_Å": {"Cu–Sb": 2.58, "Li–Cu": 2.83, "Sr–Sb": 3.41}, "neighbours": {"Li": "3 Cu at 2.83 Å, 4 Sb (1 at 2.87 and 3 at 2.89 Å), 3 Li at 3.02 Å and 1 Sr at 3.55 Å", "Sr": "6 Sb at 3.41 Å, 6 Cu at 3.50 Å and 2 Li at 3.55 Å", "Cu": "3 Sb at 2.58 Å, 3 Li at 2.83 Å and 3 Sr at 3.50 Å", "Sb": "3 Cu at 2.58 Å, 4 Li (1 at 2.87 and 3 at 2.89 Å) and 3 Sr at 3.41 Å"}, "shortest_distances_of_other_pairs_Å": {"Cu–Cu": 3.91}, "lowest_mixture_of_other_formulas": [{"formula": "Li3Cu2Sb2", "space_group": "P-4m2", "share_of_atoms": 0.4, "formation_energy_eV_per_atom": -0.448, "structure_is_from": "our own calculations"}, {"formula": "SrCuSb", "space_group": "P6_3/mmc", "share_of_atoms": 0.343, "formation_energy_eV_per_atom": -0.835, "structure_is_from": "the Materials Project"}, {"formula": "Li4SrSb2", "space_group": "R-3m", "share_of_atoms": 0.2, "formation_energy_eV_per_atom": -0.918, "structure_is_by_analogy": true}, {"formula": "Cu", "share_of_atoms": 0.057}], "energy_above_that_mixture_meV_per_atom": 7}, "notes_on_the_results": {"notes": ["DFT reaches this structure both by itself and after a learned potential has taken the relaxation's first steps. No distortion of lower symmetry was looked for, except any that an order of spins or orbitals brings, so the crystal may be unstable against one.", "No moments survive from a start with parallel spins.", "It has no gap, as the valence and conduction bands overlap, by at least 0.29 eV.", "With spin–orbit coupling it has no gap, as the valence and conduction bands overlap by at least 0.40 eV. Without it there is none, as they overlap by at least 0.29 eV. The two overlaps come from different k-points, so a change in them needn't all be the coupling's."]}, "run_times": {"relaxation_and_ground_state": ["The learned potential PET-MAD, first guess at the structure, which DFT may not use (7 atoms): 12 s on 4 vCPUs (AMD EPYC).", "r²SCAN single point, 5 runs (7 atoms): from 9 s (64 k-points, spin-polarised) to 18 s (722 k-points) on 4 vCPUs (Intel Xeon), summing to 60 s.", "r²SCAN relaxation (7 atoms, 338 k-points, 6 steps): 8 s on 16 vCPUs (Intel Xeon).", "r²SCAN relaxation (7 atoms, 108 k-points, 6 steps): 13 s on 4 vCPUs (Intel Xeon).", "r²SCAN single point with band energies, 3 runs (7 atoms, 392 k-points): from 13 s (bands at 48 k-points) to 28 s (bands at 156 k-points) on 4 vCPUs (Intel Xeon), summing to 56 s.", "r²SCAN single point with band energies (7 atoms, 392 k-points, bands at 582 k-points): 10 s on 16 vCPUs (AMD EPYC).", "r²SCAN single point with density of states (7 atoms, 196 k-points, 1,568-point k-mesh for the density of states): 17 s on 4 vCPUs (Intel Xeon).", "r²SCAN+SOC single point with density of states (7 atoms, 196 k-points, 1,568-point k-mesh for the density of states): 21 s on 16 vCPUs (Intel Xeon).", "r²SCAN+SOC single point with band energies (7 atoms, 196 k-points, bands at 10 k-points): 9 s on 16 vCPUs (Intel Xeon).", "Together these used 23 vCPU-minutes."]}}